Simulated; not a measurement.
{"title": "H₂O(g) → OH* + H*, at two bonded surface atoms (bare Al and bare N) on AlN(11-20)", "sort": "dissociative adsorption", "process": "epitaxy on AlN from the vapour, or its doping, pretreatment or contamination", "equation": "H₂O(g) → OH* + H*", "surface": "AlN(11-20): the unreconstructed a-plane. It is clean. The site is two bonded surface atoms (Al and N), which are bare. In the equation, * marks a group on the surface.", "molecules": ["water"], "series": [{"series": "dissociative adsorption, as the crystal changes (reaction: H₂O(g) → OH* + H*; face: (11-20); cover of the other sites: none; site: two bonded surface atoms)", "what_changes": "the crystal", "here": "AlN, at two bonded surface atoms (bare Al and bare N)"}, {"series": "dissociative adsorption, as the face changes (reaction: H₂O(g) → OH* + H*; crystal: AlN; cover of the other sites: none)", "what_changes": "the face", "here": "(11-20), at two bonded surface atoms (bare Al and bare N)"}, {"series": "dissociative adsorption, as the reaction changes (crystal: AlN; face: (11-20); cover of the other sites: none; at two bonded surface atoms (bare Al and bare N))", "what_changes": "the reaction", "here": "H₂O(g) → OH* + H*"}], "method": {"slab": "The slab has 5 atomic layers, and was built at the bulk's r²SCAN+rVV10 lattice constants. Its lowest layer is held, as is the underside's ending of H. The top's reconstruction and cover were chosen, and weren't tested against others. For this record DFT relaxed all but the 32 held atoms of the slab's 96 (Al₄₀N₄₀H₁₆), in a periodic cell of 10.75 by 9.95 Å at 90° (1.07 nm²) that is 22.5 Å high.", "dft": "Plane-wave PAW DFT in our DFT code, with a cutoff of 540 eV (around which the plane waves fade out), a 2×2 mesh of k-points shifted from Γ by 0.5 and 0.5 of a step, Gaussian smearing of 0.02 eV and a dipole correction. Each gas is one molecule in a box, at the same cutoff. Structures were converged on r²SCAN+rVV10's own forces, to 0.03 eV/Å unless a doubt says otherwise, by our optimiser, in which a learned potential only chooses the next point. Each energy is then a single point with a search for lower electronic states, magnetic ones included. The values in HSE06-D3(BJ), rev-vdW-DF2, RPBE and ωB97M-V are such single points on r²SCAN+rVV10's structures, and not those methods' own minima or saddles. RPBE has no dispersion term, so can put a state that dispersion binds, as it does a large adsorbed molecule, far too high.", "search": "Paths were searched with the potential PET-MAD (PET-MAD-S 1.6, learned from r²SCAN without spin), with D3(BJ) added. From 2 choices of reacting atoms it relaxed 80 poses with the bonds half made, tried to climb from 12 of them to saddles, and drove the bonds from 26 other starts, and found 2 paths, repeats included. The choices were of these sorts: OH goes to the Al atom and H to the N atom; OH goes to the N atom and H to the Al atom. One of the lowest paths was then tried in DFT. A lower path, or another reaction altogether, may exist. Any barrier between the gas and the path's start wasn't searched for in DFT.", "zero_point_terms": "They are harmonic, from the vibrations of 9 atoms at and around the reacting bonds, with all the others held. Each is for r²SCAN+rVV10's own states, and needn't suit a method whose value is between others.", "warnings": "The optimiser's points go through the program's interface for dynamics, which can warn of a trajectory's energy whenever the search jumps to an unrelated structure. A real change of electronic state at a given structure shows against its single point, and is then listed as a doubt."}, "known_errors": ["This sort of step missed our check against measurements. Against 3 measured activation energies of hydrides' and HCl's sticking on Si(001) and Ge(001), with zero-point terms added and the lowest of our mechanisms for each, r²SCAN+rVV10 was off by 0.33 eV on average (98% of their mean size), and too low in each. On the same structures the error was 0.26 eV (77%) in HSE06-D3(BJ), 0.21 eV (62%) in rev-vdW-DF2, 0.19 eV (57%) in RPBE. An apparent activation energy of sticking is only a rough measure of the saddle's energy from the gas.", "In 94 random steps of this kind, a second search with two to four times the tries found a path more than 0.1 eV lower, or one with no barrier, in 6, where barriers averaged 1.0 eV. Six slower ones hadn't ended, and neither search can find a mechanism that wasn't among its routes.", "On our structures, mostly of non-metals, VASP's single points repeated 133 of r²SCAN+rVV10's barriers to 0.008 eV on average (1% of their mean size), and 159 reaction energies to 0.012 eV (1%). A finer k-mesh moved such values by under 0.01 eV on average (under 1%), and by 0.17 eV at most.", "Energies are electronic ones, extrapolated to no smearing, with no zero-point, thermal or entropy terms and no spin–orbit coupling. They hold for this slab and coverage, and the slab's size wasn't varied for this case."], "reacting_bonds": {"site_and_mechanism": "OH goes to the Al atom and H to the N atom", "bonds_to_form": ["O97–Al10", "H98–N7"], "bonds_to_break": ["O97–H98"]}, "outcome": "No saddle was found, and the barrier is unknown. The atoms were dragged into the product's bonding, and fell out of it when they were let go.", "values": [{"quantity": "barrier", "definition": "No saddle was found, in r²SCAN+rVV10. The other methods didn't test that.", "eV": null}, {"quantity": "adsorption energy", "definition": "The energy of the path's start less that of the reactants apart. It's negative where the gas binds, before it reacts. Only places near the reacting sites were searched.", "eV": {"r²SCAN+rVV10": -1.97, "HSE06-D3(BJ)": -1.92, "rev-vdW-DF2": -1.82, "RPBE": -1.34, "ωB97M-V": -1.87}, "agreement": "The slab's 4 methods with dispersion agree on the sign, and span 0.15 eV, or 8% of r²SCAN+rVV10's value. RPBE, without dispersion, has the same sign as r²SCAN+rVV10.", "zero_point_term_to_add_eV": {"r²SCAN+rVV10": 0.11}}, {"quantity": "reaction energy to the lowest product found", "definition": "The same equation's energy, to the lowest product of a separate search over sites and conformers, which a learned potential proposed and DFT relaxed. No path to that product was calculated. This case's series take this value. Its route or site, before it relaxed: OH goes to the Al atom and H to the N atom. In it N7 is bonded to H98, Al5, Al25 and Al10; Al10 is bonded to O97, N12, N24 and N7; O97 is bonded to H99 and Al10; H98 is bonded to N7.", "eV": {"r²SCAN+rVV10": -2.24, "HSE06-D3(BJ)": -2.18, "rev-vdW-DF2": -2.04, "RPBE": -1.65, "ωB97M-V": -2.19}, "agreement": "The slab's 4 methods with dispersion agree on the sign, and span 0.20 eV, or 9% of r²SCAN+rVV10's value. RPBE, without dispersion, has the same sign as r²SCAN+rVV10."}], "states": {"about": "All of these are r²SCAN+rVV10's, unless a key names another method. An atom's number is its place in the cell, and a bonded neighbour is any atom within about 1.3 times the sum of the covalent radii, which at a saddle can be a mere contact. Energies count from the surface before the step, with any arriving gas far away. Stiff vibrations are the harmonic ones above 1300 cm⁻¹, of the atoms around the reacting bonds alone. A slab's gap and edges are those of the whole thin slab at its k-points, surface states and underside included, so they aren't the material's own. Those points omit Γ, so they can overstate even the slab's gap, and serve only to compare states. Where a molecule has no bound empty level, its LUMO is a state of its box. The dipole is the whole cell's, and is positive where its positive end is on top.", "in_order": [{"state": "the surface before the step", "is": "a minimum", "bonded_neighbours_Å": {"N7": "Al5 1.78, Al10 1.79, Al25 1.85", "Al10": "N12 1.78, N7 1.79, N24 1.85"}, "bader_charges_e": {"N7": -2.44, "Al10": 2.44}, "gap_eV": {"r²SCAN+rVV10": 4.05, "HSE06-D3(BJ)": 4.75}, "band_edges_from_the_vacuum_eV": {"r²SCAN+rVV10": {"highest_filled": -6.04, "lowest_empty": -1.99}, "HSE06-D3(BJ)": {"highest_filled": -6.51, "lowest_empty": -1.76}}, "dipole_e_Å": 0.79}, {"state": "the arriving gas", "is": "a molecule of H₂O", "lengths_Å": {"O97–H98": 0.96}, "stiff_vibrations_per_cm": [1642, 3812, 3915], "bonded_neighbours_Å": {"O97": "H98 0.96, H99 0.96", "H98": "O97 0.96"}, "bader_charges_e": {"O97": -1.14, "H98": 0.57}, "homo_lumo_gap_eV": {"r²SCAN+rVV10": 7.22, "HSE06-D3(BJ)": 7.97}}, {"state": "the path's start", "is": "a minimum", "energy_eV": -1.97, "lengths_Å": {"O97–Al10": 3.36, "H98–N7": 1.79, "O97–H98": 1.02}, "stiff_vibrations_per_cm": [1664, 2747, 3099], "bonded_neighbours_Å": {"N7": "Al5 1.80, Al10 1.82, Al25 1.89", "Al10": "N12 1.77, N7 1.82, N24 1.85", "O97": "H99 1.00, H98 1.02, Al13 1.90", "H98": "O97 1.02"}, "bader_charges_e": {"N7": -2.4, "Al10": 2.43, "O97": -1.36, "H98": 0.62, "sum over the atoms from the gas": -0.12}, "gap_eV": {"r²SCAN+rVV10": 3.85, "HSE06-D3(BJ)": 4.6}, "dipole_e_Å": 0.79, "other_bonds_since_the_reactants": "Al13–O97 formed"}, {"state": "the path's end", "is": "no minimum, but the point to which the atoms were dragged", "energy_eV": -1.34, "lengths_Å": {"O97–Al10": 2.36, "H98–N7": 1.01, "O97–H98": 2.09}, "other_bonds_since_the_reactants": "Al13–O97 formed"}]}, "structures": {"about": "Positions in Å of the reacting groups and the atoms that hold them, with the vacuum along +z. The slab is periodic in its plane, so two bonded atoms may be printed a cell apart. The minima and saddles are r²SCAN+rVV10's.", "the path's start": "Al5 4.62 2.60 13.33; N7 4.45 4.38 13.52; Al10 6.11 5.09 13.32; N12 6.24 6.85 13.49; Al13 4.54 7.53 13.49; N24 7.15 4.38 11.96; Al25 3.57 5.00 11.97; O97 3.52 6.63 14.80; H98 3.75 5.66 14.56; H99 2.55 6.74 14.58"}, "run_times": ["relaxations with the learned potential PET-MAD and D3(BJ) (96 atoms): 39 s on 8 vCPUs (AMD EPYC).", "search for the step's paths with the learned potential PET-MAD and D3(BJ) (99 atoms): 5,718 s on 16 vCPUs (AMD EPYC).", "r²SCAN+rVV10 relaxation in our DFT code, with the learned potential PET-MAD choosing the steps, 4 runs (96 to 99 atoms): 26 to 73 s each on 16 vCPUs (AMD EPYC, AMD EPYC 9R45, Intel Xeon).", "r²SCAN+rVV10 single point in our DFT code, with a search for lower electronic states, 6 runs (96 to 99 atoms): 47 to 156 s each on 16 vCPUs (AMD EPYC, Intel Xeon).", "r²SCAN+rVV10 relaxation of a molecule in our DFT code, with the learned potential PET-MAD choosing the steps (3 atoms): 17 s on 8 vCPUs (AMD EPYC).", "r²SCAN+rVV10 single point of a molecule in our DFT code, with a search for lower electronic states (3 atoms): 13 s on 8 vCPUs (AMD EPYC).", "r²SCAN+rVV10 search for saddles and their ends in our DFT code, with the learned potential PET-MAD choosing the steps (99 atoms): 487 s on 16 vCPUs (Intel Xeon).", "rev-vdW-DF2 single point of a molecule in our DFT code, with a search for lower electronic states (3 atoms): 9 s on 8 vCPUs (AMD EPYC).", "RPBE single point of a molecule in our DFT code, with a search for lower electronic states (3 atoms): 5 s on 8 vCPUs (AMD EPYC).", "HSE06-D3(BJ) single point of a molecule in our DFT code, with a search for lower electronic states (3 atoms): 10 s on 8 vCPUs (AMD EPYC).", "ωB97M-V single point of a molecule in our DFT code, with a search for lower electronic states (3 atoms): 30 s on 8 vCPUs (AMD EPYC).", "rev-vdW-DF2 single point in our DFT code, with a search for lower electronic states, 3 runs (96 to 99 atoms): 37 to 94 s each on 16 vCPUs (AMD EPYC, Intel Xeon).", "RPBE single point in our DFT code, with a search for lower electronic states, 3 runs (96 to 99 atoms): 35 to 83 s each on 16 vCPUs (AMD EPYC, Intel Xeon).", "HSE06-D3(BJ) single point in our DFT code, with a search for lower electronic states, 3 runs (96 to 99 atoms): 218 to 541 s each on 16 vCPUs (AMD EPYC, Intel Xeon).", "ωB97M-V single point in our DFT code, with a search for lower electronic states, 3 runs (96 to 99 atoms): 1,488 to 1,675 s each on 16 vCPUs (AMD EPYC, Intel Xeon).", "r²SCAN+rVV10 force constants by finite differences in our DFT code (3 atoms): 33 s on 8 vCPUs (AMD EPYC).", "r²SCAN+rVV10 force constants by finite differences in our DFT code, 2 runs (96 to 99 atoms): 322 to 366 s each on 16 vCPUs (AMD EPYC, Intel Xeon).", "search for the lowest product with the learned potential PET-MAD and D3(BJ) (99 atoms): 344 s on 16 vCPUs (AMD EPYC)."]}